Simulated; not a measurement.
{"formula": "InGa7N8", "space_group": "Cm", "property": "vacancy", "of": {"defect": "Ga vacancy", "site": ["Ga", "2a", 0.501, 0, 0.0054], "charge": 0}, "method": {"name": "r²SCAN supercell, relaxed in a fixed cell", "program": "dft", "known_error": "In 25 pure metals the vacancy's energy was 0.3 eV from the measured one on average and up to 1.1 eV off, and five vacancies other than O's in compounds with a gap were 0.2 to 1.1 eV too low; no alloy or metallic compound was checked, and of magnetic compounds only two oxides, whose O vacancies were 0.3 and 0.9 eV too high."}, "notes": ["It is in a supercell of 64 atoms that repeats every 10.0 Å.", "In the compound the chemical potential of Ga is at most its element's, and wherever it is lower, the vacancy costs less by as much.", "Only the neutral defect was calculated, though in a crystal with a gap a charged one may cost less.", "An element's sites are numbered in the order in which the structure lists them.", "The remaining notes are on the crystal's structure and ground state.", "The gap in r²SCAN is typically 20 to 30% too narrow, by our tests."], "caution": "Some of these results are doubtful; see the notes after them.", "values": {"formation_energy_with_its_atom_put_in_its_element_eV": 7.31, "the_same_with_no_atom_moved_eV": 8.02, "element_as": "α-Ga (space group Cmce)", "change_of_net_moment_muB": 3.0}, "structure": {"cell": {"a": 10.509, "b": 6.455, "c": 7.669, "beta": 133.15}, "sites": [["In", "2a", 0, 0, 0], ["Ga", "2a", 0.0865, 0, 0.6668], ["Ga", "2a", 0.501, 0, 0.0054], ["Ga", "2a", 0.578, 0, 0.6665], ["Ga", "4b", 0.2498, 0.2524, 0.5026], ["Ga", "4b", 0.3363, 0.2496, 0.1729], ["N", "2a", 0.2018, 0, 0.0009], ["N", "2a", 0.2747, 0, 0.6686], ["N", "2a", 0.69, 0, 0.0039], ["N", "2a", 0.7544, 0, 0.6489], ["N", "4b", 0.0246, 0.2636, 0.1807], ["N", "4b", 0.4376, 0.2522, 0.5038]], "relaxed_in": "r²SCAN", "starting_structure": "an ordered model of a disordered alloy, made by putting other elements into a structure from the Materials Project or the Crystallography Open Database and relaxing it with the learned potential PET-OMat"}, "ground_state": {"method": "r²SCAN", "program": "dft", "energy_above_hull_meV_per_atom": 30, "magnetic_order": "none"}, "notes_on_the_results": {"notes": ["Of the sites that DFT relaxed, the cheapest is Ga2.", "Relaxing moves the nearest atoms: 4 N by 0.18 to 0.29 Å outwards.", "The crystal's gap in r²SCAN is 1.87 eV, and the vacancy leaves 3.0 empty states in it, about 0.9 eV above the valence band (from 0.7 to 1.1 eV in this cell).", "Many real oxides, nitrides and halides trap a hole on one or two anions beside a cation's vacancy, and a functional without exact exchange tends to spread it. So such a vacancy's empty levels may lie much deeper in the gap, and nothing here shows that it is a shallow acceptor.", "A learned potential (PET-OMat) gave DFT its first guesses. It also pushed the atoms around this vacancy to look for other minima, and the lowest that it reached in that way led DFT to a higher form. 12 further starting structures for DFT, on three of the sites, had a new bond between two of the vacancy's anions. Those gave no clearly lower form. Also relaxed: Ga1 from its first guess, 0.01 eV higher (its largest move is N's 0.25 Å); Ga5 from its first guess, 0.01 eV higher (its largest move is N's 0.29 Å); Ga3 from its first guess, 0.06 eV higher (its largest move is N's 0.27 Å); Ga4 from its first guess, 0.11 eV higher; Ga5 from a pushed guess, 0.49 eV higher; Ga3 from a pushed guess, 0.58 eV higher; Ga2 from a pushed guess, 0.58 eV higher; Ga4 from a pushed guess, 0.74 eV higher; Ga2 from a starting structure with bonded anions, 1.25 eV higher; Ga1 from a starting structure with bonded anions, 1.52 eV higher; Ga5 from a starting structure with bonded anions, 1.53 eV higher; Ga2 from a starting structure with bonded anions, 1.72 eV higher; and 3 more."]}, "run_times": {"this_property": ["The learned potential PET-OMat, relaxations of a supercell with a vacancy (63 atoms, 5 defect positions): 70 s on 16 vCPUs (AMD EPYC).", "r²SCAN relaxation in a fixed cell, 43 runs (2×2×2 k-mesh): from 20 s (64 atoms, 4 steps) to 70 s (63 atoms, spin-polarised, 7 steps) on 16 vCPUs (AMD EPYC), summing to 30 min.", "r²SCAN single point, 61 runs (63 atoms, spin-polarised): from 20 s (2×2×2 k-mesh) to 86 s (3×3×3 k-mesh) on 16 vCPUs (AMD EPYC), summing to 33 min.", "r²SCAN single point, 2 runs (16 atoms): 9 s (32 k-points) and 24 s (108 k-points) on 4 vCPUs (AMD EPYC).", "Together these used 17 vCPU-hours.", "Its runs, timed or not, include those on the perfect crystal, but not any shared ones behind its element's energy."]}}